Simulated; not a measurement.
{"formula": "C22H42", "space_group": "P-1", "property": "relaxed structure and formation energy", "method": {"name": "r²SCAN+rVV10", "program": "dft", "known_error": "On molecular and organic crystals with hydrogen in our tests, none with a Hubbard U, it put 14 formation energies 0.1 eV per atom below their measured enthalpies, and made volumes 5% too small, on average. Its competing phases and elements may have used any of our builds. Put on one zero, their energies agreed within 0.13 meV per atom in nine of ten, but about one magnetic run in fifty ended in another state."}, "notes": ["The hull is built from a list of measured and predicted phases of these elements, in the same method. Most of those were relaxed by a learned potential and then loosely by DFT, which in a few left the potential's cell as it was.", "The formation energy leaves out zero-point energy, which matters with so much hydrogen.", "The cohesive energy is relative to free atoms, and not to free molecules.", "An organic compound can lie far above the hull and still keep, since its bonds change only over high barriers.", "The groups are judged by their atoms' distances, and leave out bonds to metals.", "A label such as C1 counts that element's sites, in the structure's order.", "The formation energy is relative to graphite and H₂ molecules.", "Our list of phases has no other structure of this formula, so none was compared.", "In a crystal of molecules, the gap in r²SCAN+rVV10 was typically 35 to 45% narrower than by G₀W₀ in our tests."], "structure": {"cell": {"a": 6.072, "b": 8.08, "c": 10.425, "alpha": 87.68, "beta": 87.51, "gamma": 68.33}, "sites": [["C", "2i", 0.0145, 0.2264, 0.3003], ["C", "2i", 0.0152, 0.9213, 0.2514], ["C", "2i", 0.0448, 0.2811, 0.4161], ["C", "2i", 0.0817, 0.5512, 0.5119], ["C", "2i", 0.1389, 0.4709, 0.8109], ["C", "2i", 0.1695, 0.0346, 0.262], ["C", "2i", 0.1788, 0.6476, 0.7889], ["C", "2i", 0.1866, 0.709, 0.926], ["C", "2i", 0.3134, 0.0305, 0.1357], ["C", "2i", 0.3528, 0.9357, 0.3631], ["C", "2i", 0.4244, 0.617, 0.7262], ["H", "2i", 0.0378, 0.5022, 0.146], ["H", "2i", 0.064, 0.0923, 0.6546], ["H", "2i", 0.0351, 0.7089, 0.9856], ["H", "2i", 0.128, 0.0245, 0.8157], ["H", "2i", 0.1262, 0.7879, 0.22], ["H", "2i", 0.1531, 0.3969, 0.7242], ["H", "2i", 0.1394, 0.5895, 0.418], ["H", "2i", 0.1863, 0.1892, 0.4728], ["H", "2i", 0.2069, 0.0576, 0.0509], ["H", "2i", 0.2419, 0.4607, 0.5566], ["H", "2i", 0.2009, 0.8386, 0.9307], ["H", "2i", 0.2698, 0.9225, 0.4561], ["H", "2i", 0.2683, 0.3845, 0.8782], ["H", "2i", 0.3445, 0.6126, 0.9703], ["H", "2i", 0.4003, 0.1273, 0.1362], ["H", "2i", 0.4426, 0.5692, 0.6288], ["H", "2i", 0.4515, 0.8984, 0.1253], ["H", "2i", 0.4521, 0.8012, 0.3297], ["H", "2i", 0.4797, 0, 0.3763], ["H", "2i", 0.4582, 0.7409, 0.7211], ["H", "2i", 0.4364, 0.4801, 0.2167]], "relaxed_in": "r²SCAN+rVV10", "before_relaxation": {"source": "a measured one from the Crystallography Open Database", "space_group": "P-1", "cell": {"a": 6.35, "b": 8.161, "c": 10.655, "alpha": 87.47, "beta": 88.08, "gamma": 67.63}, "sites": [["C", "2i", 0.0063, 0.2336, 0.3014], ["C", "2i", 0.023, 0.9266, 0.2498], ["C", "2i", 0.0375, 0.2887, 0.413], ["C", "2i", 0.0818, 0.5423, 0.518], ["C", "2i", 0.1399, 0.4721, 0.8167], ["C", "2i", 0.1628, 0.0429, 0.2643], ["C", "2i", 0.1837, 0.6422, 0.7864], ["C", "2i", 0.2063, 0.7108, 0.9157], ["C", "2i", 0.3018, 0.0434, 0.1432], ["C", "2i", 0.3385, 0.9456, 0.3649], ["C", "2i", 0.4162, 0.6006, 0.7211], ["H", "2i", 0.008, 0.4979, 0.14], ["H", "2i", 0.0616, 0.0751, 0.6718], ["H", "2i", 0.0638, 0.737, 0.964], ["H", "2i", 0.0842, 0.0245, 0.819], ["H", "2i", 0.1259, 0.8056, 0.2311], ["H", "2i", 0.1393, 0.4135, 0.7385], ["H", "2i", 0.157, 0.5684, 0.4412], ["H", "2i", 0.1601, 0.2039, 0.4582], ["H", "2i", 0.2005, 0.0761, 0.0711], ["H", "2i", 0.2013, 0.4576, 0.5721], ["H", "2i", 0.2383, 0.8189, 0.9041], ["H", "2i", 0.2594, 0.9378, 0.4441], ["H", "2i", 0.2603, 0.3922, 0.8709], ["H", "2i", 0.3312, 0.6201, 0.9613], ["H", "2i", 0.3742, 0.1294, 0.1493], ["H", "2i", 0.4168, 0.5498, 0.6394], ["H", "2i", 0.4193, 0.9249, 0.1321], ["H", "2i", 0.4311, 0.8259, 0.3376], ["H", "2i", 0.4372, 0.0109, 0.3772], ["H", "2i", 0.445, 0.7101, 0.7087], ["H", "2i", 0.4645, 0.4845, 0.2266]]}}, "values": {"formation_energy_eV_per_atom": -0.128, "energy_above_hull_meV_per_atom": 84, "cohesive_energy_eV_per_atom": 4.31, "band_gap_eV": 4.79, "gap_is_direct": false, "least_direct_gap_eV": 4.92, "density_g_per_cm3": 1.07, "volume_Å3_per_atom": 7.42, "magnetic_order": "none", "covalent_groups_of_non_metals_per_formula_unit": {"C22H42": 1}, "dimensions_of_bonding": 0, "is_polar": false, "nearest_neighbours_Å": {"C–H": 1.08, "C–C": 1.34}, "neighbours": {"C1": "3 C (1 at 1.34, 1 at 1.54 and 1 at 1.55 Å)", "C2, C5, C8, C9, C10 and C11": "3 H at 1.09 to 1.10 Å and 1 C at 1.54 Å", "C3": "1 H at 1.08 Å and 2 C at 1.34 and 1.50 Å (C–C–C 133°)", "C4": "2 H at 1.09 and 1.10 Å (106° apart) and 2 C at 1.50 and 1.54 Å (C–C–C 112°)", "C6 and C7": "4 C at 1.54 to 1.55 Å", "H1, H2, H3, H4, H5, H6, H7, H8, H9, H10, H11, H12, H13, H14, H15, H16, H17, H18, H19, H20 and H21": "1 C at 1.08 to 1.10 Å"}, "lowest_mixture_of_other_formulas": [{"formula": "CH4", "space_group": "I-43m", "share_of_atoms": 0.82, "formation_energy_eV_per_atom": -0.258, "structure_is_from": "the Materials Project"}, {"formula": "C", "share_of_atoms": 0.18}], "energy_above_that_mixture_meV_per_atom": 84}, "measured": ["Measured at 173 K: a = 6.350 Å, b = 8.161 Å, c = 10.655 Å, α = 87.47°, β = 88.08° and γ = 67.63° (Acta Crystallographica E, 2006; COD 2209023). The relaxed volume is 6.9% smaller. In the measured cell, the relaxed fractional coordinates put every atom but H within 0.18 Å of its measured place, and every H within 0.41 Å. A measured place of H is often rough, above all where it was found with X-rays, which hardly see H and put it too near the atom that it is bonded to.", "Measured: volume 7.97 Å³/atom (173 K, diffraction)."], "notes_on_the_results": {"notes": ["DFT reaches this structure both by itself and after a learned potential has taken the relaxation's first steps. No distortion of lower symmetry was looked for, except any that an order of spins or orbitals brings, so the crystal may be unstable against one.", "Its volume ends 7% smaller than in the measured structure from which it began. The calculation leaves out thermal and zero-point expansion.", "The strongest bonds, judged by their lengths, form separate C₂₂H₄₂ groups, and the shortest contact between those is H–H at 2.18 Å. Between atoms other than H it is C–C at 3.48 Å.", "No moments survive from a start with parallel spins.", "The band gap is indirect, from the zone-boundary point k = (0, 0.5, 0.5) to the zone-boundary point k = (0.5, 0.5, 0.5). The least direct gap lies at a point near k = (0.13, 0.24, 0.34). Here k is in the reciprocal axes of the conventional cell."]}, "run_times": {"relaxation_and_ground_state": ["The learned potential PET-MAD, first guess at the structure, which DFT may not use (64 atoms): 2.4 min on 4 vCPUs (AMD EPYC).", "r²SCAN+rVV10 single point, 2 runs (64 atoms, 24 k-points, spin-polarised): 8 to 11 s each on 16 vCPUs.", "r²SCAN+rVV10 relaxation, 4 runs (64 atoms): from 11 s (12 k-points, 9 steps) to 28 s (24 k-points, 12 steps) on 16 vCPUs (AMD EPYC), summing to 76 s.", "r²SCAN+rVV10 single point with band energies, 3 runs (64 atoms, 24 k-points): from 11 s (bands at 30 k-points) to 17 s (bands at 82 k-points) on 16 vCPUs (AMD EPYC), summing to 41 s.", "Together these used 46 vCPU-minutes."]}}